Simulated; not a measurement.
{"formula": "Sc5AgGa4", "space_group": "P4/mmm", "property": "relaxed structure and formation energy", "method": {"name": "r²SCAN", "program": "dft", "known_error": "On alloys and other crystals with few anions or none in our tests, it missed measured formation enthalpies by 0.05 eV per atom and volumes by 1.5% on average. Its competing phases and elements may have used any of our builds. Put on one zero, their energies agreed within 0.13 meV per atom in nine of ten, but about one magnetic run in fifty ended in another state."}, "notes": ["A learned potential took the relaxation's first steps, and DFT finished it. No distortion of lower symmetry was looked for, except any that an order of spins or orbitals brings, so the crystal may be unstable against one.", "The hull is built from a list of measured and predicted phases of these elements, in the same method. Most of those were relaxed by a learned potential and then loosely by DFT, which in a few left the potential's cell as it was.", "In our tests the cohesive energies of 22 transition metals missed by 0.4 eV per atom on average, and a compound carries its elements' errors in proportion.", "The states at the Fermi level are averaged over about 0.1 eV.", "A label such as Sc1 counts that element's sites, in the structure's order.", "The formation energy is relative to hcp Sc (ferromagnetic in r²SCAN, unlike the real metal; the moments lower that metal by about 40 meV per Sc atom), fcc Ag and α-Ga.", "Our list of phases has no other structure of this formula, so none was compared."], "values": {"formation_energy_eV_per_atom": -0.566, "energy_above_hull_meV_per_atom": 48, "cohesive_energy_eV_per_atom": 4.0, "band_gap_eV": 0.0, "states_at_fermi_level_per_eV_per_atom": 0.61, "unenhanced_sommerfeld_coefficient_mJ_per_K2_per_mol_of_atoms": 1.43, "density_g_per_cm3": 5.37, "volume_Å3_per_atom": 18.91, "magnetic_order": "none", "dimensions_of_bonding": 3, "is_polar": false, "nearest_neighbours_Å": {"Sc–Ga": 2.88, "Sc–Ag": 2.95}, "neighbours": {"Sc1": "8 Ga at 2.89 Å and 6 Sc (2 at 3.32 and 4 at 3.35 Å)", "Sc2": "8 Ga (4 at 2.89 and 4 at 2.91 Å) and 6 Sc (1 at 3.32, 1 at 3.33 and 4 at 3.35 Å)", "Sc3": "4 Ga at 2.88 Å, 4 Ag at 2.95 Å and 6 Sc (1 at 3.33, 4 at 3.35 and 1 at 3.53 Å)", "Ag": "8 Sc at 2.95 Å, 4 Ag at 3.35 Å and 2 Ga at 3.40 Å", "Ga1": "8 Sc at 2.89 Å and 6 Ga (1 at 3.32 and 5 at 3.35 Å)", "Ga2": "8 Sc (4 at 2.88 and 4 at 2.91 Å), 5 Ga at 3.35 Å and 1 Ag at 3.40 Å"}, "lowest_mixture_of_other_formulas": [{"formula": "ScGa", "space_group": "Cmcm", "share_of_atoms": 0.6, "formation_energy_eV_per_atom": -0.683, "structure_is_from": "the Materials Project"}, {"formula": "Sc3Ga2", "space_group": "I4/mcm", "share_of_atoms": 0.25, "formation_energy_eV_per_atom": -0.643, "structure_is_from": "the Materials Project"}, {"formula": "ScAg2", "space_group": "I4/mmm", "share_of_atoms": 0.15, "formation_energy_eV_per_atom": -0.292, "structure_is_from": "the Materials Project"}], "energy_above_that_mixture_meV_per_atom": 48}, "structure": {"cell": {"a": 3.351, "c": 16.838}, "sites": [["Sc", "1a", 0, 0, 0], ["Sc", "2g", 0, 0, 0.1974], ["Sc", "2g", 0, 0, 0.3953], ["Ag", "1d", 0.5, 0.5, 0.5], ["Ga", "2h", 0.5, 0.5, 0.0986], ["Ga", "2h", 0.5, 0.5, 0.2978]], "relaxed_in": "r²SCAN", "before_relaxation": {"source": "a calculated one, made by putting other elements into a structure from the Materials Project or the Crystallography Open Database and relaxing it with the learned potential PET-OMat", "space_group": "P4/mmm", "cell": {"a": 3.318, "c": 17.455}, "sites": [["Sc", "1a", 0, 0, 0], ["Sc", "2g", 0, 0, 0.197], ["Sc", "2g", 0, 0, 0.3944], ["Ag", "1d", 0.5, 0.5, 0.5], ["Ga", "2h", 0.5, 0.5, 0.0986], ["Ga", "2h", 0.5, 0.5, 0.298]]}}, "notes_on_the_results": {"notes": ["The relaxed crystal is itself among the listed phases, one from Alexandria.", "No lower state came from starting with parallel or opposed spins."]}, "run_times": {"relaxation_and_ground_state": ["The learned potential PET-MAD, first guess at the structure, which DFT may not use (10 atoms): 21 s on 4 vCPUs (AMD EPYC).", "r²SCAN single point, 8 runs (10 atoms): from 11 s (256 k-points, light settings) to 30 s (256 k-points, spin-polarised, light settings) on 4 vCPUs (AMD EPYC), summing to 2.9 min.", "r²SCAN single point, 3 runs (20 atoms, 128 k-points, spin-polarised, light settings): 13 to 22 s each on 16 vCPUs (AMD EPYC), summing to 49 s.", "r²SCAN relaxation (10 atoms, 256 k-points, 5 steps): 10 s on 16 vCPUs (AMD EPYC).", "r²SCAN single point with band energies (10 atoms, 288 k-points, bands at 141 k-points): 12 s on 16 vCPUs (AMD EPYC).", "Together these used 32 vCPU-minutes."]}}